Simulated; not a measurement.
{"formula": "Ru4Ga3B2", "space_group": "P4/mmm", "property": "electric field gradients and quadrupole couplings", "method": {"name": "r²SCAN", "program": "dft", "known_error": "In our tests on 74 crystals, 83 quadrupole couplings of various elements lay typically 10% from the measured ones, and within 25% four times in five, though small ones can be far off."}, "notes": ["The gradients are for atoms at rest. Vzz is the tensor's principal value of largest size. A coupling is the size of eQVzz/h, for the isotope's tabulated quadrupole moment Q (Stone, IAEA, INDC(NDS)-0833, 2021). A site's number counts its element's sites in the structure's order."], "caution": "Some of these results are doubtful; see the notes after them.", "structure": {"cell": {"a": 8.553, "c": 2.918}, "sites": [["Ru", "4j", 0.3223, 0.3223, 0], ["Ru", "4l", 0.2558, 0, 0], ["Ga", "1b", 0, 0, 0.5], ["Ga", "1d", 0.5, 0.5, 0.5], ["Ga", "4o", 0.1485, 0.5, 0.5], ["B", "4k", 0.1923, 0.1923, 0.5]], "relaxed_in": "r²SCAN", "starting_structure": "a guess, made by putting other elements into another crystal's structure, and relaxing or resizing it with learned potentials"}, "values": {"sites": {"Ru1": {"Vzz_1e21_V_per_m2": -1.8, "asymmetry": 0.16, "isotope": "101Ru", "quadrupole_coupling_size_MHz": 20.0, "highest_NQR_line_MHz": 5.98}, "Ru2": {"Vzz_1e21_V_per_m2": 4.71, "asymmetry": 0.82, "isotope": "101Ru", "quadrupole_coupling_size_MHz": 52.4, "highest_NQR_line_MHz": 14.3}, "Ga1": {"Vzz_1e21_V_per_m2": 0.98, "asymmetry": 0.0, "Vzz_axis": "along c", "isotope": "69Ga", "quadrupole_coupling_size_MHz": 4.07, "highest_NQR_line_MHz": 2.04}, "Ga2": {"Vzz_1e21_V_per_m2": 0.96, "asymmetry": 0.0, "Vzz_axis": "along c", "isotope": "69Ga", "quadrupole_coupling_size_MHz": 3.98, "highest_NQR_line_MHz": 1.99}, "Ga3": {"Vzz_1e21_V_per_m2": -1.21, "asymmetry": 0.57, "Vzz_axis": "at right angles to c (towards a neighbouring Ga)", "isotope": "69Ga", "quadrupole_coupling_size_MHz": 5.01, "highest_NQR_line_MHz": 2.64}, "B": {"Vzz_1e21_V_per_m2": -0.51, "asymmetry": 0.52, "isotope": "11B", "quadrupole_coupling_size_MHz": 0.499, "highest_NQR_line_MHz": 0.261}}}, "ground_state": {"method": "r²SCAN", "program": "dft", "energy_above_hull_meV_per_atom": 66, "magnetic_order": "none"}, "notes_on_the_results": {"notes": ["By Löwdin's projections, Ga1's p orbital along the axis of Vzz holds 0.70 electrons, and the two across it 0.66 each on average; Ga2's p orbital along the axis of Vzz holds 0.73 electrons, and the two across it 0.74 each on average; Ga3's p orbital along the axis of Vzz holds 0.73 electrons, and the two across it 0.69 each on average. These counts move charge from anions to cations, so they compare only between sites with like neighbours, and to about 0.03 electron. In our tests an imbalance of under 0.2 electron followed the gradient poorly.", "At Ru1, Ru2 and B, a coarser mesh of k-points may change the gradient by up to a quarter, or by 0.04 × 10²¹ V/m² where it is small.", "Where the asymmetry is near 1, Vzz's sign and axis say little."]}, "run_times": {"this_property": ["r²SCAN single point with electric field gradients (18 atoms, 864 k-points): 17 s on 16 vCPUs (Intel Xeon).", "r²SCAN single point with electric field gradients (18 atoms, 384 k-points): 43 s on 4 vCPUs (Intel Xeon).", "r²SCAN single point (18 atoms, 384 k-points): 73 s on 4 vCPUs (Intel Xeon).", "Together these used 12 vCPU-minutes."]}}